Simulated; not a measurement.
{"material": "amorphous Ga₀.₆Si₀.₄O₁.₀₃N₀.₄₄ on GaN", "family": "amorphous insulators on GaN and silicon carbide", "design": {"channel": "GaN", "host": "Ga", "guest": "Si", "share": 0.4, "nitrogen": 0.3}, "what": "one periodic stack of amorphous Ga₀.₆Si₀.₄O₁.₀₃N₀.₄₄ and GaN(0001), with two interfaces", "formula": "Ga153H18N147O62Si22", "method": "Quenched from the melt with the learned potential PET-MAD, and partly relaxed in r²SCAN with the channel's inner planes held. The barriers use this stack's line-up, HSE06 edges for the channel, and dielectric-dependent PBE0 edges for the vibrating glass. The channel is two mirrored halves, whose backs are capped with hydrogen and face each other across a gap.", "check_against_measurements": {"summary": "Barriers for holes were compared with 18 photoemission values from three groups, mostly of simple oxides on GaN. A change of insulator within one group's values was 0.63 eV off, against 1.03 eV for predicting no change, but among the metal oxides alone it was hardly better than predicting no change. Barriers for electrons failed the same check (1.6 eV off, no better than no change), and oxynitrides, the interface's own dipole and the other properties are unchecked.", "properties": {"barrier for holes": {"bar": "missed, with an error in a change of 0.63 eV, where 0.5 was allowed and predicting no change gives 1.03", "least_change_taken_as_resolved": "0.65 eV"}}, "failed": {"barrier for electrons": "an error in a change of 1.63 eV, against a bar of 0.50 and 1.60 for predicting no change"}}, "known_limit": "Against 12 measured cases on GaN and SiC, ten of this method's conduction edges were within about 0.8 eV, as often high as low. MgO's was about 3 eV too low, and that of an oxide of Al and Ti 1.5 eV too high. So a change in the barrier for electrons between insulators was no better than predicting none.", "caveats": ["By our own rule, a cell is partly crystallised if its cations' strongest Bragg peak is over half a perfect crystal's. Glassy ones have 0.15 to 0.4 of it, and some lie between.", "The hybrid's gaps of these glasses can miss those of real films by about 2 eV either way. Silica's is 9.9 eV against a measured 8.9 (Afanas'ev and Stesmans, 2000), and MgO's barriers on GaN are 2.3 eV for holes and 0.1 for electrons, against a measured 1.2 and 2.8 (Supardan and colleagues, 2019)."], "against_photoemission": "This very pair wasn't compared. In the check's Ga₂O₃ on GaN, the insulator's conduction edge over the channel's valence edge is 0.38 eV below one group's measured value, and the barrier for holes is within 0.1 eV of one group's measured value. Nitrogen moves the valence edge, and this design may miss by another amount.", "quench_ps": 13.8, "partly_crystallised": false, "strongest_bragg_peak_of_the_cations": 0.165, "barriers_ev": {"electrons": 1.326, "holes": 0.346}, "r2scan_gap_at_one_k_point_ev": 0.153, "largest_force_left_ev_angstrom": 0.096, "structure_from_learned_potential": {"lattice_angstrom": [[9.567, 5.524, 0.0], [-9.567, 5.524, 0.0], [0.0, 0.0, 48.184]], "sites_fractional": [["Ga", 0.0002, 0.4976, 0.5834], ["Ga", 0.1619, 0.8238, 0.5826], ["Ga", 0.9975, 0.9958, 0.5795], ["Ga", 0.164, 0.3281, 0.5802], ["Ga", 0.3209, 0.6554, 0.5825], ["Ga", 0.3294, 0.1637, 0.5788], ["Ga", 0.4985, 0.5015, 0.585], ["Ga", 0.6609, 0.8206, 0.5832], ["Ga", 0.4993, 0.9951, 0.5777], ["Ga", 0.6607, 0.3311, 0.5808], ["Ga", 0.8291, 0.6591, 0.5804], ["Ga", 0.8353, 0.1633, 0.5816], ["N", 0.1599, 0.6618, 0.5673], ["N", 0.331, 0.9955, 0.5698], ["N", 0.1629, 0.1616, 0.567], ["N", 0.3333, 0.4954, 0.569], ["N", 0.4928, 0.8263, 0.5696], ["N", 0.4955, 0.3316, 0.5685], ["N", 0.6638, 0.6571, 0.5679], ["N", 0.8271, 0.9922, 0.5694], ["N", 0.6658, 0.1645, 0.5701], ["N", 0.831, 0.4931, 0.5688], ["N", 0.9969, 0.8284, 0.5687], ["N", 0.0004, 0.3332, 0.5684], ["Ga", 0.1656, 0.6656, 0.5279], ["Ga", 0.3318, 0.9986, 0.5277], ["Ga", 0.1659, 0.1666, 0.527], ["Ga", 0.3345, 0.4999, 0.5286], ["Ga", 0.4989, 0.8307, 0.5282], ["Ga", 0.4999, 0.3351, 0.5281], ["Ga", 0.6658, 0.6648, 0.5281], ["Ga", 0.8319, 0.9983, 0.5284], ["Ga", 0.6677, 0.1675, 0.5279], ["Ga", 0.8342, 0.4998, 0.5282], ["Ga", 0.9997, 0.8321, 0.5281], ["Ga", 0.0008, 0.3349, 0.5281], ["N", 0.0, 0.5, 0.5151], ["N", 0.1667, 0.8333, 0.5151], ["N", 0.0, 0.0, 0.5151], ["N", 0.1667, 0.3333, 0.5151], ["N", 0.3333, 0.6667, 0.5151], ["N", 0.3333, 0.1667, 0.5151], ["N", 0.5, 0.5, 0.5151], ["N", 0.6667, 0.8333, 0.5151], ["N", 0.5, 0.0, 0.5151], ["N", 0.6667, 0.3333, 0.5151], ["N", 0.8333, 0.6667, 0.5151], ["N", 0.8333, 0.1667, 0.5151], ["Ga", 0.0, 0.5, 0.4745], ["Ga", 0.1667, 0.8333, 0.4745], ["Ga", 0.0, 0.0, 0.4745], ["Ga", 0.1667, 0.3333, 0.4745], ["Ga", 0.3333, 0.6667, 0.4745], ["Ga", 0.3333, 0.1667, 0.4745], ["Ga", 0.5, 0.5, 0.4745], ["Ga", 0.6667, 0.8333, 0.4745], ["Ga", 0.5, 0.0, 0.4745], ["Ga", 0.6667, 0.3333, 0.4745], ["Ga", 0.8333, 0.6667, 0.4745], ["Ga", 0.8333, 0.1667, 0.4745], ["N", 0.1667, 0.6667, 0.4612], ["N", 0.3333, 1.0, 0.4612], ["N", 0.1667, 0.1667, 0.4612], ["N", 0.3333, 0.5, 0.4612], ["N", 0.5, 0.8333, 0.4612], ["N", 0.5, 0.3333, 0.4612], ["N", 0.6667, 0.6667, 0.4612], ["N", 0.8333, 1.0, 0.4612], ["N", 0.6667, 0.1667, 0.4612], ["N", 0.8333, 0.5, 0.4612], ["N", 0.0, 0.8333, 0.4612], ["N", 1.0, 0.3333, 0.4612], ["Ga", 0.1667, 0.6667, 0.4206], ["Ga", 0.3333, 1.0, 0.4206], ["Ga", 0.1667, 0.1667, 0.4206], ["Ga", 0.3333, 0.5, 0.4206], ["Ga", 0.5, 0.8333, 0.4206], ["Ga", 0.5, 0.3333, 0.4206], ["Ga", 0.6667, 0.6667, 0.4206], ["Ga", 0.8333, 1.0, 0.4206], ["Ga", 0.6667, 0.1667, 0.4206], ["Ga", 0.8333, 0.5, 0.4206], ["Ga", 0.0, 0.8333, 0.4206], ["Ga", 1.0, 0.3333, 0.4206], ["N", 0.0, 0.5, 0.4073], ["N", 0.1667, 0.8333, 0.4073], ["N", 0.0, 0.0, 0.4073], ["N", 0.1667, 0.3333, 0.4073], ["N", 0.3333, 0.6667, 0.4073], ["N", 0.3333, 0.1667, 0.4073], ["N", 0.5, 0.5, 0.4073], ["N", 0.6667, 0.8333, 0.4073], ["N", 0.5, 0.0, 0.4073], ["N", 0.6667, 0.3333, 0.4073], ["N", 0.8333, 0.6667, 0.4073], ["N", 0.8333, 0.1667, 0.4073], ["Ga", 0.0, 0.5, 0.3667], ["Ga", 0.1667, 0.8333, 0.3667], ["Ga", 0.0, 0.0, 0.3667], ["Ga", 0.1667, 0.3333, 0.3667], ["Ga", 0.3333, 0.6667, 0.3667], ["Ga", 0.3333, 0.1667, 0.3667], ["Ga", 0.5, 0.5, 0.3667], ["Ga", 0.6667, 0.8333, 0.3667], ["Ga", 0.5, 0.0, 0.3667], ["Ga", 0.6667, 0.3333, 0.3667], ["Ga", 0.8333, 0.6667, 0.3667], ["Ga", 0.8333, 0.1667, 0.3667], ["N", 0.1667, 0.6667, 0.3534], ["N", 0.3333, 1.0, 0.3534], ["N", 0.1667, 0.1667, 0.3534], ["N", 0.3333, 0.5, 0.3534], ["N", 0.5, 0.8333, 0.3534], ["N", 0.5, 0.3333, 0.3534], ["N", 0.6667, 0.6667, 0.3534], ["N", 0.8333, 1.0, 0.3534], ["N", 0.6667, 0.1667, 0.3534], ["N", 0.8333, 0.5, 0.3534], ["N", 0.0, 0.8333, 0.3534], ["N", 1.0, 0.3333, 0.3534], ["H", 0.3333, 1.0, 0.3322], ["H", 0.1667, 0.1667, 0.3322], ["H", 0.3333, 0.5, 0.3322], ["H", 0.5, 0.8333, 0.3322], ["H", 0.6667, 0.6667, 0.3322], ["H", 0.6667, 0.1667, 0.3322], ["H", 0.8333, 0.5, 0.3322], ["H", 0.0, 0.8333, 0.3322], ["H", 1.0, 0.3333, 0.3322], ["Ga", 0.0039, 0.5042, 0.0014], ["Ga", 0.1789, 0.8365, 0.9973], ["Ga", 0.0101, 0.0122, 0.9956], ["Ga", 0.1703, 0.3469, 0.0001], ["Ga", 0.3481, 0.6761, 0.9977], ["Ga", 0.3351, 0.1671, 0.0011], ["Ga", 0.509, 0.5066, 0.0016], ["Ga", 0.6781, 0.8426, 0.0041], ["Ga", 0.5088, 0.0087, 0.9986], ["Ga", 0.6692, 0.3364, 0.9995], ["Ga", 0.8438, 0.6745, 0.9975], ["Ga", 0.8369, 0.1693, 0.9997], ["N", 0.1755, 0.6678, 0.0128], ["N", 0.3377, 0.0028, 0.0136], ["N", 0.1718, 0.1768, 0.0116], ["N", 0.3428, 0.5082, 0.0126], ["N", 0.5095, 0.8439, 0.0142], ["N", 0.5004, 0.3358, 0.0137], ["N", 0.6775, 0.6712, 0.0141], ["N", 0.847, 0.0084, 0.0137], ["N", 0.6714, 0.1728, 0.0134], ["N", 0.8361, 0.5058, 0.0126], ["N", 0.01, 0.8419, 0.0103], ["N", 0.0019, 0.3382, 0.0146], ["Ga", 0.1684, 0.6671, 0.0533], ["Ga", 0.3338, 0.9994, 0.0536], ["Ga", 0.1666, 0.1675, 0.0531], ["Ga", 0.3344, 0.5017, 0.0535], ["Ga", 0.5002, 0.8349, 0.054], ["Ga", 0.4999, 0.3333, 0.0541], ["Ga", 0.6688, 0.6669, 0.0543], ["Ga", 0.8366, 0.0024, 0.0539], ["Ga", 0.6669, 0.1669, 0.0536], ["Ga", 0.8334, 0.5009, 0.0535], ["Ga", 0.0017, 0.8349, 0.0522], ["Ga", 0.9998, 0.3338, 0.0543], ["N", 0.0, 0.5, 0.0672], ["N", 0.1667, 0.8333, 0.0672], ["N", 0.0, 0.0, 0.0672], ["N", 0.1667, 0.3333, 0.0672], ["N", 0.3333, 0.6667, 0.0672], ["N", 0.3333, 0.1667, 0.0672], ["N", 0.5, 0.5, 0.0672], ["N", 0.6667, 0.8333, 0.0672], ["N", 0.5, 0.0, 0.0672], ["N", 0.6667, 0.3333, 0.0672], ["N", 0.8333, 0.6667, 0.0672], ["N", 0.8333, 0.1667, 0.0672], ["Ga", 0.0, 0.5, 0.1078], ["Ga", 0.1667, 0.8333, 0.1078], ["Ga", 0.0, 0.0, 0.1078], ["Ga", 0.1667, 0.3333, 0.1078], ["Ga", 0.3333, 0.6667, 0.1078], ["Ga", 0.3333, 0.1667, 0.1078], ["Ga", 0.5, 0.5, 0.1078], ["Ga", 0.6667, 0.8333, 0.1078], ["Ga", 0.5, 0.0, 0.1078], ["Ga", 0.6667, 0.3333, 0.1078], ["Ga", 0.8333, 0.6667, 0.1078], ["Ga", 0.8333, 0.1667, 0.1078], ["N", 0.1667, 0.6667, 0.1211], ["N", 0.3333, 1.0, 0.1211], ["N", 0.1667, 0.1667, 0.1211], ["N", 0.3333, 0.5, 0.1211], ["N", 0.5, 0.8333, 0.1211], ["N", 0.5, 0.3333, 0.1211], ["N", 0.6667, 0.6667, 0.1211], ["N", 0.8333, 1.0, 0.1211], ["N", 0.6667, 0.1667, 0.1211], ["N", 0.8333, 0.5, 0.1211], ["N", 0.0, 0.8333, 0.1211], ["N", 1.0, 0.3333, 0.1211], ["Ga", 0.1667, 0.6667, 0.1617], ["Ga", 0.3333, 1.0, 0.1617], ["Ga", 0.1667, 0.1667, 0.1617], ["Ga", 0.3333, 0.5, 0.1617], ["Ga", 0.5, 0.8333, 0.1617], ["Ga", 0.5, 0.3333, 0.1617], ["Ga", 0.6667, 0.6667, 0.1617], ["Ga", 0.8333, 1.0, 0.1617], ["Ga", 0.6667, 0.1667, 0.1617], ["Ga", 0.8333, 0.5, 0.1617], ["Ga", 0.0, 0.8333, 0.1617], ["Ga", 1.0, 0.3333, 0.1617], ["N", 0.0, 0.5, 0.175], ["N", 0.1667, 0.8333, 0.175], ["N", 0.0, 0.0, 0.175], ["N", 0.1667, 0.3333, 0.175], ["N", 0.3333, 0.6667, 0.175], ["N", 0.3333, 0.1667, 0.175], ["N", 0.5, 0.5, 0.175], ["N", 0.6667, 0.8333, 0.175], ["N", 0.5, 0.0, 0.175], ["N", 0.6667, 0.3333, 0.175], ["N", 0.8333, 0.6667, 0.175], ["N", 0.8333, 0.1667, 0.175], ["Ga", 0.0, 0.5, 0.2156], ["Ga", 0.1667, 0.8333, 0.2156], ["Ga", 0.0, 0.0, 0.2156], ["Ga", 0.1667, 0.3333, 0.2156], ["Ga", 0.3333, 0.6667, 0.2156], ["Ga", 0.3333, 0.1667, 0.2156], ["Ga", 0.5, 0.5, 0.2156], ["Ga", 0.6667, 0.8333, 0.2156], ["Ga", 0.5, 0.0, 0.2156], ["Ga", 0.6667, 0.3333, 0.2156], ["Ga", 0.8333, 0.6667, 0.2156], ["Ga", 0.8333, 0.1667, 0.2156], ["N", 0.1667, 0.6667, 0.2289], ["N", 0.3333, 1.0, 0.2289], ["N", 0.1667, 0.1667, 0.2289], ["N", 0.3333, 0.5, 0.2289], ["N", 0.5, 0.8333, 0.2289], ["N", 0.5, 0.3333, 0.2289], ["N", 0.6667, 0.6667, 0.2289], ["N", 0.8333, 1.0, 0.2289], ["N", 0.6667, 0.1667, 0.2289], ["N", 0.8333, 0.5, 0.2289], ["N", 0.0, 0.8333, 0.2289], ["N", 1.0, 0.3333, 0.2289], ["H", 0.3333, 1.0, 0.2501], ["H", 0.1667, 0.1667, 0.2501], ["H", 0.3333, 0.5, 0.2501], ["H", 0.5, 0.8333, 0.2501], ["H", 0.6667, 0.6667, 0.2501], ["H", 0.6667, 0.1667, 0.2501], ["H", 0.8333, 0.5, 0.2501], ["H", 0.0, 0.8333, 0.2501], ["H", 1.0, 0.3333, 0.2501], ["O", 0.321, 0.2271, 0.8719], ["Ga", 0.9581, 0.0241, 0.679], ["Ga", 0.3249, 0.0748, 0.7559], ["Si", 0.6028, 0.4813, 0.6998], ["O", 0.6466, 0.4815, 0.915], ["O", 0.6856, 0.6393, 0.715], ["O", 0.3001, 0.5656, 0.9074], ["Ga", 0.0832, 0.3179, 0.7506], ["Ga", 0.5383, 0.828, 0.6429], ["O", 0.607, 0.7541, 0.672], ["O", 0.232, 0.9618, 0.8586], ["O", 0.8834, 0.9744, 0.908], ["O", 0.3265, 0.1749, 0.6196], ["O", 0.9117, 0.4403, 0.621], ["Ga", 0.3661, 0.3977, 0.852], ["Si", 0.5577, 0.7111, 0.9492], ["Ga", 0.3943, 0.9001, 0.6853], ["O", 0.7832, 0.5052, 0.8339], ["N", 0.4926, 0.0201, 0.9589], ["Ga", 0.4465, 0.3297, 0.9047], ["Si", 0.4981, 0.1708, 0.9475], ["O", 0.5334, 0.2661, 0.8151], ["Ga", 0.8672, 0.7342, 0.6969], ["N", 0.1351, 0.6853, 0.757], ["O", 0.0409, 0.3465, 0.6585], ["O", 0.2976, 0.7083, 0.8665], ["N", 0.2028, 0.8063, 0.9595], ["O", 0.9731, 0.4864, 0.9607], ["Ga", 0.6472, 0.8954, 0.7651], ["Ga", 0.1492, 0.4382, 0.8132], ["N", 0.433, 0.4425, 0.8147], ["Si", 0.8762, 0.9332, 0.8751], ["Si", 0.2076, 0.699, 0.639], ["Ga", 0.5889, 0.3358, 0.7571], ["N", 0.8434, 0.657, 0.9543], ["Si", 0.6728, 0.5012, 0.9481], ["Ga", 0.7807, 0.4752, 0.6411], ["N", 0.3656, 0.8068, 0.653], ["N", 0.4248, 0.4173, 0.7022], ["O", 0.8989, 0.7158, 0.7679], ["N", 0.2872, 0.2883, 0.9268], ["O", 0.1141, 0.1826, 0.7366], ["O", 0.2773, 0.8435, 0.7135], ["O", 0.9087, 0.8387, 0.6626], ["Ga", 0.2758, 0.6608, 0.7735], ["N", 0.2313, 0.1568, 0.8145], ["O", 0.8964, 0.2471, 0.7596], ["Ga", 0.0905, 0.1824, 0.8314], ["O", 0.775, 0.2704, 0.6582], ["O", 0.8923, 0.1904, 0.6173], ["O", 0.5475, 0.1506, 0.7523], ["Si", 0.8455, 0.2067, 0.792], ["Si", 0.2029, 0.0635, 0.8772], ["Ga", 0.2238, 0.9831, 0.8212], ["Ga", 0.5471, 0.1668, 0.7138], ["N", 0.47, 0.4632, 0.6261], ["N", 0.8281, 0.7594, 0.872], ["Si", 0.3704, 0.8501, 0.9479], ["O", 0.3662, 0.8328, 0.9143], ["O", 0.1701, 0.4372, 0.715], ["Ga", 0.5657, 0.6225, 0.8088], ["N", 0.2444, 0.6366, 0.8128], ["Si", 0.8079, 0.7749, 0.7812], ["N", 0.6902, 0.0313, 0.7951], ["Ga", 0.0412, 0.6658, 0.9421], ["N", 0.6045, 0.7477, 0.6179], ["O", 0.1906, 0.3686, 0.8465], ["O", 0.3278, 0.1315, 0.9607], ["O", 0.049, 0.0054, 0.6178], ["O", 0.4601, 0.2576, 0.6656], ["O", 0.555, 0.554, 0.9616], ["Si", 0.9131, 0.3087, 0.6386], ["O", 0.0984, 0.6407, 0.9075], ["O", 0.9985, 0.7006, 0.7102], ["N", 0.313, 0.9728, 0.7886], ["O", 0.1788, 0.2921, 0.6188], ["O", 0.1486, 0.3989, 0.9643], ["O", 0.2074, 0.4609, 0.773], ["Ga", 0.2051, 0.395, 0.9226], ["O", 0.0908, 0.6177, 0.6639], ["N", 0.032, 0.0326, 0.9545], ["O", 0.3016, 0.5258, 0.672], ["O", 0.7837, 0.3033, 0.8042], ["Ga", 0.8298, 0.8267, 0.9386], ["O", 0.402, 0.2705, 0.769], ["O", 0.1765, 0.0226, 0.9098], ["O", 0.6392, 0.7154, 0.7731], ["Si", 0.3402, 0.5081, 0.7048], ["O", 0.6199, 0.3356, 0.6198], ["Si", 0.6979, 0.0978, 0.6655], ["O", 0.6979, 0.4621, 0.7816], ["Ga", 0.9337, 0.1208, 0.9345], ["O", 0.455, 0.8194, 0.772], ["Ga", 0.0001, 0.814, 0.6343], ["Ga", 0.0575, 0.7337, 0.7852], ["Ga", 0.8734, 0.6945, 0.8404], ["Ga", 0.6516, 0.9333, 0.831], ["O", 0.4992, 0.4828, 0.8778], ["Ga", 0.6598, 0.6335, 0.8919], ["Ga", 0.6104, 0.7653, 0.7104], ["O", 0.4836, 0.1893, 0.9149], ["Si", 0.4727, 0.3118, 0.6347], ["Si", 0.3659, 0.7376, 0.8365], ["N", 0.2356, 0.5862, 0.6173], ["N", 0.1516, 0.1375, 0.6677], ["Si", 0.1688, 0.1508, 0.6332], ["O", 0.6353, 0.3725, 0.7182], ["N", 0.9932, 0.2463, 0.81], ["O", 0.136, 0.9313, 0.7434], ["N", 0.5689, 0.0579, 0.6889], ["Ga", 0.4813, 0.9782, 0.7931], ["O", 0.5201, 0.7301, 0.8324], ["O", 0.6284, 0.0188, 0.6364], ["Si", 0.1326, 0.7854, 0.7302], ["O", 0.043, 0.7948, 0.8193], ["Si", 0.2012, 0.1189, 0.9384], ["O", 0.3606, 0.1293, 0.7169], ["O", 0.8824, 0.9398, 0.7729], ["N", 0.7085, 0.5425, 0.6693], ["O", 0.0452, 0.0456, 0.8634], ["N", 0.1388, 0.7864, 0.6207], ["O", 0.7671, 0.7362, 0.8142], ["Si", 0.2588, 0.6827, 0.8997], ["Ga", 0.0063, 0.9989, 0.7436], ["N", 0.6436, 0.7396, 0.9191], ["O", 0.4634, 0.9115, 0.8312], ["Si", 0.3952, 0.2807, 0.8039], ["Si", 0.9867, 0.349, 0.9508], ["O", 0.9182, 0.9164, 0.7107], ["O", 0.8269, 0.65, 0.6199], ["O", 0.8249, 0.071, 0.6736], ["O", 0.4249, 0.6555, 0.7199], ["Si", 0.7017, 0.3868, 0.8109], ["Ga", 0.1166, 0.4904, 0.6824], ["Ga", 0.305, 0.4801, 0.635], ["N", 0.011, 0.3047, 0.9178], ["Ga", 0.3116, 0.223, 0.6917], ["O", 0.6841, 0.9236, 0.7291], ["O", 0.7023, 0.8366, 0.9659], ["N", 0.6231, 0.3366, 0.9612], ["Ga", 0.6491, 0.6501, 0.6445], ["N", 0.8566, 0.1905, 0.9617], ["N", 0.4177, 0.7253, 0.9599], ["O", 0.7889, 0.9831, 0.8557]]}, "structure_after_r2scan": {"lattice_angstrom": [[9.567, 5.524, 0.0], [-9.567, 5.524, 0.0], [0.0, 0.0, 48.184]], "sites_fractional": [["Ga", 0.9986, 0.4972, 0.5842], ["Ga", 0.1601, 0.8239, 0.5835], ["Ga", 0.9963, 0.9961, 0.5801], ["Ga", 0.1625, 0.3279, 0.581], ["Ga", 0.3193, 0.6558, 0.5833], ["Ga", 0.3282, 0.1638, 0.5796], ["Ga", 0.4964, 0.502, 0.5857], ["Ga", 0.6588, 0.8207, 0.5842], ["Ga", 0.4988, 0.9957, 0.5789], ["Ga", 0.6595, 0.3316, 0.5815], ["Ga", 0.8274, 0.6592, 0.5813], ["Ga", 0.8338, 0.1634, 0.5822], ["N", 0.1582, 0.6621, 0.5678], ["N", 0.3301, 0.9958, 0.5702], ["N", 0.1621, 0.1619, 0.5674], ["N", 0.3312, 0.4954, 0.5693], ["N", 0.4916, 0.8268, 0.5698], ["N", 0.4942, 0.3318, 0.5689], ["N", 0.6624, 0.6575, 0.5684], ["N", 0.8263, 0.9927, 0.5697], ["N", 0.6649, 0.1652, 0.5703], ["N", 0.8297, 0.4935, 0.5692], ["N", 0.9956, 0.8285, 0.569], ["N", 0.9993, 0.3331, 0.5687], ["Ga", 0.1653, 0.6656, 0.5283], ["Ga", 0.3319, 0.9986, 0.5282], ["Ga", 0.1659, 0.1667, 0.5274], ["Ga", 0.3342, 0.4998, 0.5289], ["Ga", 0.4987, 0.8309, 0.5286], ["Ga", 0.4997, 0.335, 0.5285], ["Ga", 0.6657, 0.6648, 0.5286], ["Ga", 0.8318, 0.9984, 0.5287], ["Ga", 0.6675, 0.1675, 0.5282], ["Ga", 0.834, 0.4999, 0.5286], ["Ga", 0.9994, 0.832, 0.5284], ["Ga", 0.0008, 0.335, 0.5285], ["N", 0.0, 0.5, 0.5151], ["N", 0.1667, 0.8333, 0.5151], ["N", 0.0, 0.0, 0.5151], ["N", 0.1667, 0.3333, 0.5151], ["N", 0.3333, 0.6667, 0.5151], ["N", 0.3333, 0.1667, 0.5151], ["N", 0.5, 0.5, 0.5151], ["N", 0.6667, 0.8333, 0.5151], ["N", 0.5, 0.0, 0.5151], ["N", 0.6667, 0.3333, 0.5151], ["N", 0.8333, 0.6667, 0.5151], ["N", 0.8333, 0.1667, 0.5151], ["Ga", 0.0, 0.5, 0.4745], ["Ga", 0.1667, 0.8333, 0.4745], ["Ga", 0.0, 0.0, 0.4745], ["Ga", 0.1667, 0.3333, 0.4745], ["Ga", 0.3333, 0.6667, 0.4745], ["Ga", 0.3333, 0.1667, 0.4745], ["Ga", 0.5, 0.5, 0.4745], ["Ga", 0.6667, 0.8333, 0.4745], ["Ga", 0.5, 0.0, 0.4745], ["Ga", 0.6667, 0.3333, 0.4745], ["Ga", 0.8333, 0.6667, 0.4745], ["Ga", 0.8333, 0.1667, 0.4745], ["N", 0.1667, 0.6667, 0.4612], ["N", 0.3333, 1.0, 0.4612], ["N", 0.1667, 0.1667, 0.4612], ["N", 0.3333, 0.5, 0.4612], ["N", 0.5, 0.8333, 0.4612], ["N", 0.5, 0.3333, 0.4612], ["N", 0.6667, 0.6667, 0.4612], ["N", 0.8333, 1.0, 0.4612], ["N", 0.6667, 0.1667, 0.4612], ["N", 0.8333, 0.5, 0.4612], ["N", 0.0, 0.8333, 0.4612], ["N", 1.0, 0.3333, 0.4612], ["Ga", 0.1667, 0.6667, 0.4206], ["Ga", 0.3333, 1.0, 0.4206], ["Ga", 0.1667, 0.1667, 0.4206], ["Ga", 0.3333, 0.5, 0.4206], ["Ga", 0.5, 0.8333, 0.4206], ["Ga", 0.5, 0.3333, 0.4206], ["Ga", 0.6667, 0.6667, 0.4206], ["Ga", 0.8333, 1.0, 0.4206], ["Ga", 0.6667, 0.1667, 0.4206], ["Ga", 0.8333, 0.5, 0.4206], ["Ga", 0.0, 0.8333, 0.4206], ["Ga", 1.0, 0.3333, 0.4206], ["N", 0.0, 0.5, 0.4073], ["N", 0.1667, 0.8333, 0.4073], ["N", 0.0, 0.0, 0.4073], ["N", 0.1667, 0.3333, 0.4073], ["N", 0.3333, 0.6667, 0.4073], ["N", 0.3333, 0.1667, 0.4073], ["N", 0.5, 0.5, 0.4073], ["N", 0.6667, 0.8333, 0.4073], ["N", 0.5, 0.0, 0.4073], ["N", 0.6667, 0.3333, 0.4073], ["N", 0.8333, 0.6667, 0.4073], ["N", 0.8333, 0.1667, 0.4073], ["Ga", 0.0, 0.5, 0.3667], ["Ga", 0.1667, 0.8333, 0.3667], ["Ga", 0.0, 0.0, 0.3667], ["Ga", 0.1667, 0.3333, 0.3667], ["Ga", 0.3333, 0.6667, 0.3667], ["Ga", 0.3333, 0.1667, 0.3667], ["Ga", 0.5, 0.5, 0.3667], ["Ga", 0.6667, 0.8333, 0.3667], ["Ga", 0.5, 0.0, 0.3667], ["Ga", 0.6667, 0.3333, 0.3667], ["Ga", 0.8333, 0.6667, 0.3667], ["Ga", 0.8333, 0.1667, 0.3667], ["N", 0.1667, 0.6667, 0.3534], ["N", 0.3333, 1.0, 0.3534], ["N", 0.1667, 0.1667, 0.3534], ["N", 0.3333, 0.5, 0.3534], ["N", 0.5, 0.8333, 0.3534], ["N", 0.5, 0.3333, 0.3534], ["N", 0.6667, 0.6667, 0.3534], ["N", 0.8333, 1.0, 0.3534], ["N", 0.6667, 0.1667, 0.3534], ["N", 0.8333, 0.5, 0.3534], ["N", 0.0, 0.8333, 0.3534], ["N", 1.0, 0.3333, 0.3534], ["H", 0.3333, 1.0, 0.3322], ["H", 0.1667, 0.1667, 0.3322], ["H", 0.3333, 0.5, 0.3322], ["H", 0.5, 0.8333, 0.3322], ["H", 0.6667, 0.6667, 0.3322], ["H", 0.6667, 0.1667, 0.3322], ["H", 0.8333, 0.5, 0.3322], ["H", 0.0, 0.8333, 0.3322], ["H", 1.0, 0.3333, 0.3322], ["Ga", 0.0024, 0.5023, 0.0016], ["Ga", 0.1766, 0.8352, 0.9978], ["Ga", 0.0079, 0.0103, 0.9958], ["Ga", 0.1684, 0.3451, 0.0003], ["Ga", 0.3453, 0.6742, 0.9981], ["Ga", 0.3332, 0.1657, 0.0012], ["Ga", 0.5069, 0.5047, 0.0018], ["Ga", 0.6757, 0.8407, 0.004], ["Ga", 0.5065, 0.0068, 0.9989], ["Ga", 0.6674, 0.3347, 0.9996], ["Ga", 0.841, 0.6723, 0.9976], ["Ga", 0.8351, 0.1677, 0.0001], ["N", 0.1736, 0.6664, 0.0131], ["N", 0.3361, 0.0019, 0.0138], ["N", 0.1703, 0.1754, 0.0118], ["N", 0.3412, 0.5068, 0.0128], ["N", 0.5078, 0.8425, 0.0143], ["N", 0.4987, 0.3344, 0.0138], ["N", 0.6754, 0.6696, 0.0142], ["N", 0.8448, 0.0062, 0.0137], ["N", 0.6695, 0.1713, 0.0135], ["N", 0.8346, 0.5042, 0.0128], ["N", 0.0075, 0.8401, 0.0105], ["N", 0.0005, 0.3369, 0.0149], ["Ga", 0.1681, 0.6669, 0.0534], ["Ga", 0.3336, 0.9994, 0.0537], ["Ga", 0.1664, 0.1674, 0.0531], ["Ga", 0.3342, 0.5015, 0.0536], ["Ga", 0.5001, 0.8349, 0.0541], ["Ga", 0.4996, 0.3331, 0.0541], ["Ga", 0.6687, 0.6668, 0.0543], ["Ga", 0.8364, 0.002, 0.0538], ["Ga", 0.6666, 0.1668, 0.0536], ["Ga", 0.8331, 0.5008, 0.0535], ["Ga", 0.0012, 0.8346, 0.0522], ["Ga", 0.9996, 0.3337, 0.0544], ["N", 0.0, 0.5, 0.0672], ["N", 0.1667, 0.8333, 0.0672], ["N", 0.0, 0.0, 0.0672], ["N", 0.1667, 0.3333, 0.0672], ["N", 0.3333, 0.6667, 0.0672], ["N", 0.3333, 0.1667, 0.0672], ["N", 0.5, 0.5, 0.0672], ["N", 0.6667, 0.8333, 0.0672], ["N", 0.5, 0.0, 0.0672], ["N", 0.6667, 0.3333, 0.0672], ["N", 0.8333, 0.6667, 0.0672], ["N", 0.8333, 0.1667, 0.0672], ["Ga", 0.0, 0.5, 0.1078], ["Ga", 0.1667, 0.8333, 0.1078], ["Ga", 0.0, 0.0, 0.1078], ["Ga", 0.1667, 0.3333, 0.1078], ["Ga", 0.3333, 0.6667, 0.1078], ["Ga", 0.3333, 0.1667, 0.1078], ["Ga", 0.5, 0.5, 0.1078], ["Ga", 0.6667, 0.8333, 0.1078], ["Ga", 0.5, 0.0, 0.1078], ["Ga", 0.6667, 0.3333, 0.1078], ["Ga", 0.8333, 0.6667, 0.1078], ["Ga", 0.8333, 0.1667, 0.1078], ["N", 0.1667, 0.6667, 0.1211], ["N", 0.3333, 1.0, 0.1211], ["N", 0.1667, 0.1667, 0.1211], ["N", 0.3333, 0.5, 0.1211], ["N", 0.5, 0.8333, 0.1211], ["N", 0.5, 0.3333, 0.1211], ["N", 0.6667, 0.6667, 0.1211], ["N", 0.8333, 1.0, 0.1211], ["N", 0.6667, 0.1667, 0.1211], ["N", 0.8333, 0.5, 0.1211], ["N", 0.0, 0.8333, 0.1211], ["N", 1.0, 0.3333, 0.1211], ["Ga", 0.1667, 0.6667, 0.1617], ["Ga", 0.3333, 1.0, 0.1617], ["Ga", 0.1667, 0.1667, 0.1617], ["Ga", 0.3333, 0.5, 0.1617], ["Ga", 0.5, 0.8333, 0.1617], ["Ga", 0.5, 0.3333, 0.1617], ["Ga", 0.6667, 0.6667, 0.1617], ["Ga", 0.8333, 1.0, 0.1617], ["Ga", 0.6667, 0.1667, 0.1617], ["Ga", 0.8333, 0.5, 0.1617], ["Ga", 0.0, 0.8333, 0.1617], ["Ga", 1.0, 0.3333, 0.1617], ["N", 0.0, 0.5, 0.175], ["N", 0.1667, 0.8333, 0.175], ["N", 0.0, 0.0, 0.175], ["N", 0.1667, 0.3333, 0.175], ["N", 0.3333, 0.6667, 0.175], ["N", 0.3333, 0.1667, 0.175], ["N", 0.5, 0.5, 0.175], ["N", 0.6667, 0.8333, 0.175], ["N", 0.5, 0.0, 0.175], ["N", 0.6667, 0.3333, 0.175], ["N", 0.8333, 0.6667, 0.175], ["N", 0.8333, 0.1667, 0.175], ["Ga", 0.0, 0.5, 0.2156], ["Ga", 0.1667, 0.8333, 0.2156], ["Ga", 0.0, 0.0, 0.2156], ["Ga", 0.1667, 0.3333, 0.2156], ["Ga", 0.3333, 0.6667, 0.2156], ["Ga", 0.3333, 0.1667, 0.2156], ["Ga", 0.5, 0.5, 0.2156], ["Ga", 0.6667, 0.8333, 0.2156], ["Ga", 0.5, 0.0, 0.2156], ["Ga", 0.6667, 0.3333, 0.2156], ["Ga", 0.8333, 0.6667, 0.2156], ["Ga", 0.8333, 0.1667, 0.2156], ["N", 0.1667, 0.6667, 0.2289], ["N", 0.3333, 1.0, 0.2289], ["N", 0.1667, 0.1667, 0.2289], ["N", 0.3333, 0.5, 0.2289], ["N", 0.5, 0.8333, 0.2289], ["N", 0.5, 0.3333, 0.2289], ["N", 0.6667, 0.6667, 0.2289], ["N", 0.8333, 1.0, 0.2289], ["N", 0.6667, 0.1667, 0.2289], ["N", 0.8333, 0.5, 0.2289], ["N", 0.0, 0.8333, 0.2289], ["N", 1.0, 0.3333, 0.2289], ["H", 0.3333, 1.0, 0.2501], ["H", 0.1667, 0.1667, 0.2501], ["H", 0.3333, 0.5, 0.2501], ["H", 0.5, 0.8333, 0.2501], ["H", 0.6667, 0.6667, 0.2501], ["H", 0.6667, 0.1667, 0.2501], ["H", 0.8333, 0.5, 0.2501], ["H", 0.0, 0.8333, 0.2501], ["H", 1.0, 0.3333, 0.2501], ["O", 0.3104, 0.221, 0.8723], ["Ga", 0.9519, 0.0245, 0.6798], ["Ga", 0.3151, 0.0716, 0.7568], ["Si", 0.5958, 0.4799, 0.7007], ["O", 0.6394, 0.4767, 0.915], ["O", 0.6779, 0.6383, 0.7156], ["O", 0.2971, 0.5647, 0.9089], ["Ga", 0.0673, 0.3116, 0.7522], ["Ga", 0.5352, 0.8297, 0.644], ["O", 0.6031, 0.7559, 0.6728], ["O", 0.2161, 0.9533, 0.8585], ["O", 0.8739, 0.9678, 0.9087], ["O", 0.3229, 0.1752, 0.6203], ["O", 0.9083, 0.4403, 0.6215], ["Ga", 0.3525, 0.3914, 0.8527], ["Si", 0.5524, 0.7076, 0.9493], ["Ga", 0.3888, 0.9025, 0.6863], ["O", 0.7645, 0.4971, 0.8358], ["N", 0.4878, 0.0168, 0.9594], ["Ga", 0.4397, 0.3232, 0.9046], ["Si", 0.4929, 0.1672, 0.9476], ["O", 0.5164, 0.261, 0.8164], ["Ga", 0.8592, 0.7339, 0.6977], ["N", 0.1224, 0.6819, 0.7575], ["O", 0.0362, 0.3458, 0.6591], ["O", 0.2876, 0.7012, 0.8672], ["N", 0.1978, 0.803, 0.9602], ["O", 0.9711, 0.4832, 0.9615], ["Ga", 0.6325, 0.8914, 0.7661], ["Ga", 0.1366, 0.4331, 0.8142], ["N", 0.416, 0.4361, 0.8154], ["Si", 0.8653, 0.927, 0.8757], ["Si", 0.2049, 0.7002, 0.6399], ["Ga", 0.5782, 0.3341, 0.7583], ["N", 0.8383, 0.6521, 0.9549], ["Si", 0.6675, 0.4972, 0.948], ["Ga", 0.7756, 0.4725, 0.6424], ["N", 0.3619, 0.8071, 0.6543], ["N", 0.4176, 0.4146, 0.7038], ["O", 0.8782, 0.7063, 0.7672], ["N", 0.2843, 0.2856, 0.9277], ["O", 0.0995, 0.1782, 0.7378], ["O", 0.2718, 0.8439, 0.7146], ["O", 0.9012, 0.8381, 0.663], ["Ga", 0.2611, 0.6561, 0.7744], ["N", 0.2164, 0.1505, 0.8152], ["O", 0.8807, 0.2429, 0.7608], ["Ga", 0.0769, 0.1778, 0.832], ["O", 0.7719, 0.2739, 0.6589], ["O", 0.8868, 0.1891, 0.618], ["O", 0.541, 0.1507, 0.7535], ["Si", 0.8303, 0.2009, 0.7933], ["Si", 0.1909, 0.0574, 0.8772], ["Ga", 0.2077, 0.9756, 0.8211], ["Ga", 0.5424, 0.1666, 0.7153], ["N", 0.4664, 0.4638, 0.6265], ["N", 0.8207, 0.7545, 0.8728], ["Si", 0.3648, 0.8468, 0.9483], ["O", 0.3585, 0.8288, 0.9147], ["O", 0.1631, 0.4355, 0.7156], ["Ga", 0.5494, 0.6152, 0.809], ["N", 0.2304, 0.6315, 0.8137], ["Si", 0.7917, 0.7682, 0.7815], ["N", 0.6774, 0.025, 0.7965], ["Ga", 0.0352, 0.6619, 0.9427], ["N", 0.6019, 0.7494, 0.6189], ["O", 0.1767, 0.3628, 0.8478], ["O", 0.3235, 0.1282, 0.961], ["O", 0.0457, 0.0053, 0.6183], ["O", 0.4559, 0.2607, 0.6661], ["O", 0.5508, 0.5502, 0.9621], ["Si", 0.9088, 0.3087, 0.6392], ["O", 0.0918, 0.6344, 0.9086], ["O", 0.9931, 0.7028, 0.7101], ["N", 0.3065, 0.9744, 0.7894], ["O", 0.1748, 0.292, 0.6196], ["O", 0.1467, 0.3966, 0.9647], ["O", 0.1916, 0.4558, 0.7739], ["Ga", 0.2014, 0.3905, 0.922], ["O", 0.0874, 0.6174, 0.6645], ["N", 0.0284, 0.0293, 0.955], ["O", 0.2977, 0.5243, 0.6726], ["O", 0.766, 0.2947, 0.8059], ["Ga", 0.8237, 0.8209, 0.9384], ["O", 0.3901, 0.2668, 0.7695], ["O", 0.1698, 0.0188, 0.91], ["O", 0.6238, 0.7109, 0.7736], ["Si", 0.333, 0.5059, 0.7057], ["O", 0.6159, 0.3354, 0.6204], ["Si", 0.6924, 0.1002, 0.6664], ["O", 0.6846, 0.458, 0.7834], ["Ga", 0.9288, 0.117, 0.9346], ["O", 0.4413, 0.8148, 0.7732], ["Ga", 0.9953, 0.8134, 0.6352], ["Ga", 0.0329, 0.7204, 0.7846], ["Ga", 0.8595, 0.6879, 0.8405], ["Ga", 0.6381, 0.9266, 0.8322], ["O", 0.487, 0.4771, 0.8784], ["Ga", 0.6498, 0.6273, 0.8918], ["Ga", 0.6023, 0.7642, 0.7113], ["O", 0.4783, 0.1843, 0.9151], ["Si", 0.4691, 0.3134, 0.6352], ["Si", 0.3536, 0.7317, 0.8371], ["N", 0.233, 0.5875, 0.6181], ["N", 0.1464, 0.1341, 0.6684], ["Si", 0.1644, 0.1503, 0.6339], ["O", 0.6285, 0.3721, 0.7192], ["N", 0.9782, 0.2418, 0.8114], ["O", 0.1255, 0.9285, 0.7443], ["N", 0.5637, 0.0596, 0.6898], ["Ga", 0.4701, 0.9741, 0.7944], ["O", 0.5072, 0.7233, 0.8332], ["O", 0.623, 0.0207, 0.6373], ["Si", 0.1251, 0.7844, 0.7308], ["O", 0.0272, 0.7868, 0.8188], ["Si", 0.196, 0.1152, 0.9385], ["O", 0.3543, 0.1263, 0.7174], ["O", 0.8716, 0.9344, 0.7741], ["N", 0.7035, 0.5416, 0.6702], ["O", 0.0337, 0.0413, 0.8643], ["N", 0.1357, 0.7877, 0.6217], ["O", 0.7517, 0.7277, 0.8145], ["Si", 0.2519, 0.6778, 0.9003], ["Ga", 0.994, 0.9942, 0.7446], ["N", 0.6373, 0.7332, 0.9194], ["O", 0.4512, 0.9059, 0.8325], ["Si", 0.3793, 0.275, 0.8044], ["Si", 0.9849, 0.3461, 0.9511], ["O", 0.908, 0.915, 0.7113], ["O", 0.8235, 0.6497, 0.6206], ["O", 0.8202, 0.0748, 0.6747], ["O", 0.4171, 0.6535, 0.7206], ["Si", 0.6851, 0.3794, 0.8125], ["Ga", 0.1125, 0.4895, 0.6829], ["Ga", 0.3031, 0.4816, 0.6357], ["N", 0.0077, 0.3004, 0.9184], ["Ga", 0.307, 0.2216, 0.6925], ["O", 0.6749, 0.9217, 0.7303], ["O", 0.6976, 0.8319, 0.9661], ["N", 0.6185, 0.3331, 0.9615], ["Ga", 0.6499, 0.6545, 0.6457], ["N", 0.8557, 0.1878, 0.9623], ["N", 0.4141, 0.7239, 0.9606], ["O", 0.7745, 0.9752, 0.857]]}, "definitions": "The barrier for holes is the channel's valence edge less the insulator's, and that for electrons is the insulator's conduction edge less the channel's. By our own rule, the glass's valence edge passes over one filled level for every 20 anions, which in oxides usually puts it 0.2 to 0.7 eV under the highest, and with nitrogen can put it further. Its conduction edge passes over up to as many empty levels that are spread over fewer than ten atoms.", "run_times": ["r²SCAN and HSE06 on the channel's crystal (4 atoms): 11 s on 16 vCPUs (Intel Xeon).", "melt, quench and vibrations of the glass with PET-MAD, 6 runs (124 atoms): 1,960 to 2,865 s each on 4 vCPUs (AMD EPYC).", "r²SCAN relaxation of the glass in the DFT code, 6 runs (124 atoms): 191 to 854 s each on 16 vCPUs (AMD EPYC, Intel Xeon).", "levels of the glass in the DFT code, once with HSE06 and twice with dielectric-dependent PBE0, 6 runs (124 atoms): 602 to 802 s each on 16 vCPUs (Intel Xeon).", "melt and quench of the insulator on the channel with PET-MAD, 10 runs (312 atoms): 718 to 1,757 s each on 16 vCPUs (AMD EPYC, Intel Xeon).", "r²SCAN relaxation of the stack in the DFT code, 10 runs (402 atoms): 691 to 1,181 s each on 16 vCPUs (AMD EPYC, Intel Xeon)."]}